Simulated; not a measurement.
{"formula": "KTlCuBr4", "space_group": "P2_1/m", "property": "refractive index and optical absorption", "method": {"name": "r²SCAN+rVV10 by independent particles, moved to HSE06's gap, without excitons, local fields, phonons or spin–orbit coupling", "program": "dft", "known_error": "We have no test on magnets, and in our tests on 54 other crystals with direct gaps over 1.2 eV, it missed the refractive index measured below the gap by 3% on average."}, "notes": ["The onsets share the error of HSE06's gap. In our tests on 44 magnetic insulators of 3d metals, HSE06 missed the measured gap, mostly an edge of absorption, by 0.7 eV on average, and was usually too wide.", "The remaining notes are on the crystal's structure and ground state.", "r²SCAN binds monovalent Cu in halides too weakly against divalent Cu and the metal, by 0.3 to 0.5 eV for each Cu atom in our tests against measurement. So it makes the real CuCl, CuBr and CuI unstable, and halides with less Cu too stable.", "Without a U, the gap in r²SCAN+rVV10 of a compound with moments on an open d shell can be several times too narrow.", "r²SCAN+rVV10 can choose the wrong magnetic order, or give one to a crystal that really has none."], "caution": "Some of these results are doubtful; see the notes after them.", "structure": {"cell": {"a": 7.256, "b": 6.762, "c": 9.18, "beta": 108.42}, "sites": [["K", "2e", 0.2313, 0.25, 0.0484], ["Tl", "2e", 0.3027, 0.25, 0.5833], ["Cu", "2e", 0.7934, 0.25, 0.2085], ["Br", "2e", 0.5836, 0.25, 0.3676], ["Br", "2e", 0.6173, 0.25, 0.9358], ["Br", "4f", -0.0228, 0.0055, 0.7284]], "relaxed_in": "r²SCAN+rVV10", "starting_structure": "a calculated one from the Alexandria database"}, "values": {"refractive_index_at_long_wavelengths": 2.21, "electronic_permittivity": 4.97, "refractive_index_at_589_nm": 3.07, "refractive_index_at_589_nm_by_polarisation": {"at 8° from c": 2.03, "nearly perpendicular to the bc plane": 2.3, "at 4° from b": 4.87}, "birefringence_at_long_wavelengths": 0.598, "birefringence_at_589_nm": 2.841, "abbe_number": null, "onset_of_direct_absorption_at_1_per_μm_eV": 1.47, "onset_above_band_gap_eV": 0.1, "onset_of_direct_absorption_at_10_per_μm_eV": 2.0, "direct_absorption_at_589_nm_per_μm": 27, "efficiency_of_an_ideal_solar_cell_0.5_μm_thick_by_direct_absorption_percent": 29.7}, "ground_state": {"method": "r²SCAN+rVV10", "program": "dft", "energy_above_hull_meV_per_atom": 34, "magnetic_order": "antiferromagnetic"}, "notes_on_the_results": {"notes": ["Every transition is moved up by 1.18 eV, which makes the least direct gap 1.46 eV, as in HSE06. The band gap in HSE06 is 1.37 eV, and without phonons nothing is absorbed between the two.", "The transition across r²SCAN+rVV10's least direct gap is forbidden or nearly so: its Kane energy 2|p|²/m is under 0.01 eV. No transition at that point up to 3.0 eV higher has a mean Kane energy of 1 eV.", "The polarisations' onsets lie close together: their spread, from where one reaches 1 per μm to where all do, is 0.05 eV.", "Up to 8 eV, the mean ε₂, smoothed by 0.1 eV, has peaks of 7.2 at 2.1 eV, 1.7 at 2.9 eV, 0.64 at 4.6 eV and 4.2 at 6.1 eV.", "Light of 589 nm lies above the direct gap, so the index there is the real part of a complex one, which we haven't tested and which can change fast with the wavelength. The mean index doesn't rise from 656 nm to 486, where it is 2.54 and 1.42, so it has no Abbe number.", "The mean indices, the absorption, its onsets and the efficiency are from n and k averaged over the three principal polarisations, whose permittivities are the eigenvalues of the complex tensor. The electronic permittivity is the mean of those eigenvalues in the static limit, and so needn't be the mean index squared. At 589 nm the three polarisations have indices of 2.05, 2.29 and 4.88, and coefficients 4πk/λ of 5.1, 3.2 and 74 per μm. The principal polarisations aren't all linear here, so their indices differ from those of linear ones, which give the birefringence. Where the polarisations differ much, a real film or powder can be far from their mean, depending on its grains' size and orientation.", "Sunlight (AM1.5G) offers 33.9 mA/cm² above the band gap of 1.37 eV, of which a film 500 nm thick on a mirror, with no reflection at its front, absorbs 30.0 by direct transitions. With only the radiative loss of a perfect absorber with that gap, a film's efficiency would be 29.7%. That is as uncertain as the absorption near the edge.", "The shift exceeds the gap that it corrects, so the strength of the absorption near the edge is uncertain. Where that absorption is strong, the index is uncertain too, even at long wavelengths. In a magnet one shift for all transitions is crude, and those within an ion's own shell, which colour many such crystals, are missing. If p, d or f levels of Tl form a band edge, spin–orbit coupling mixes them, which can brighten a weak or forbidden transition, though not one that parity forbids.", "The remaining notes are on the crystal's structure and ground state.", "The ground state's band edges weren't searched for again with spin–orbit coupling, so its gap with that may be too wide."]}, "run_times": {"this_property": ["HSE06 single point with band energies (28 atoms, 8 k-points, bands at 7 k-points, spin-polarised): 98 s on 32 vCPUs (Intel Xeon).", "r²SCAN+rVV10 single point with independent-particle optics (28 atoms, 48 k-points, 287 bands, k·p interpolation between the k-points, spin-polarised): 4.0 min on 16 vCPUs (Intel Xeon).", "r²SCAN+rVV10 single point with independent-particle optics (28 atoms, 48 k-points, 1 k-point for the optics, 37 empty bands, spin-polarised): 2.5 min on 16 vCPUs (Intel Xeon).", "Together these used 2.6 vCPU-hours."]}}